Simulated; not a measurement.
{"material": "amorphous Hf₀.₈Y₀.₂O₁.₃₈N₀.₃₅ on 4H-SiC", "family": "amorphous insulators on GaN and silicon carbide", "design": {"channel": "4H-SiC", "host": "Hf", "guest": "Y", "share": 0.2, "nitrogen": 0.2}, "what": "one periodic stack of amorphous Hf₀.₈Y₀.₂O₁.₃₈N₀.₃₅ and 4H-SiC(0001), with two interfaces", "formula": "Hf28Y7C120H24N15O56Si120", "method": "Quenched from the melt with the learned potential PET-MAD, and partly relaxed in r²SCAN with the channel's inner planes held. The barriers use this stack's line-up, HSE06 edges for the channel, and dielectric-dependent PBE0 edges for the vibrating glass. The channel is two mirrored halves, whose backs are capped with hydrogen and face each other across a gap.", "check_against_measurements": {"summary": "Barriers for holes were compared with 18 photoemission values from three groups, mostly of simple oxides on GaN. A change of insulator within one group's values was 0.63 eV off, against 1.03 eV for predicting no change, but among the metal oxides alone it was hardly better than predicting no change. Barriers for electrons failed the same check (1.6 eV off, no better than no change), and oxynitrides, the interface's own dipole and the other properties are unchecked.", "properties": {"barrier for holes": {"bar": "missed, with an error in a change of 0.63 eV, where 0.5 was allowed and predicting no change gives 1.03", "least_change_taken_as_resolved": "0.65 eV"}}, "failed": {"barrier for electrons": "an error in a change of 1.63 eV, against a bar of 0.50 and 1.60 for predicting no change"}}, "known_limit": "Against 12 measured cases on GaN and SiC, ten of this method's conduction edges were within about 0.8 eV, as often high as low. MgO's was about 3 eV too low, and that of an oxide of Al and Ti 1.5 eV too high. So a change in the barrier for electrons between insulators was no better than predicting none.", "caveats": ["By our own rule, a cell is partly crystallised if its cations' strongest Bragg peak is over half a perfect crystal's. Glassy ones have 0.15 to 0.4 of it, and some lie between.", "The hybrid's gaps of these glasses can miss those of real films by about 2 eV either way. Silica's is 9.9 eV against a measured 8.9 (Afanas'ev and Stesmans, 2000), and MgO's barriers on GaN are 2.3 eV for holes and 0.1 for electrons, against a measured 1.2 and 2.8 (Supardan and colleagues, 2019)."], "against_photoemission": "This very pair wasn't compared. In the check's HfO₂ on 4H-SiC, the insulator's conduction edge over the channel's valence edge is 0.23 eV above one group's measured value, and the barrier for holes is 0.57 eV above one group's measured value. Nitrogen moves the valence edge, and this design may miss by another amount.", "quench_ps": 13.8, "partly_crystallised": false, "strongest_bragg_peak_of_the_cations": 0.454, "barriers_ev": {"electrons": 0.491, "holes": 1.133}, "r2scan_gap_at_one_k_point_ev": 2.831, "largest_force_left_ev_angstrom": 0.124, "structure_from_learned_potential": {"lattice_angstrom": [[9.228, 5.328, 0.0], [-9.228, 5.328, 0.0], [0.0, 0.0, 44.084]], "sites_fractional": [["Si", 0.9942, 0.4946, 0.6216], ["Si", 0.1611, 0.8289, 0.6216], ["Si", 0.9994, 0.0053, 0.6205], ["Si", 0.1654, 0.3365, 0.621], ["Si", 0.3353, 0.6709, 0.621], ["Si", 0.3295, 0.1707, 0.6225], ["Si", 0.5001, 0.5055, 0.6235], ["Si", 0.6662, 0.8376, 0.6214], ["Si", 0.4893, 0.0009, 0.6236], ["Si", 0.6645, 0.3411, 0.6215], ["Si", 0.8324, 0.671, 0.6223], ["Si", 0.8258, 0.166, 0.6197], ["C", 0.1641, 0.6638, 0.6076], ["C", 0.3258, 0.0011, 0.6081], ["C", 0.1659, 0.1707, 0.6072], ["C", 0.3333, 0.5028, 0.6078], ["C", 0.4998, 0.8387, 0.6079], ["C", 0.4962, 0.3368, 0.6081], ["C", 0.6655, 0.6697, 0.6079], ["C", 0.831, 0.0018, 0.6068], ["C", 0.6597, 0.1688, 0.6077], ["C", 0.833, 0.5046, 0.6076], ["C", 0.9978, 0.8357, 0.6078], ["C", 0.9965, 0.3309, 0.607], ["Si", 0.1662, 0.666, 0.5646], ["Si", 0.3322, 0.0005, 0.565], ["Si", 0.1669, 0.1673, 0.5643], ["Si", 0.3337, 0.5005, 0.5647], ["Si", 0.5001, 0.8346, 0.5648], ["Si", 0.4991, 0.3338, 0.5649], ["Si", 0.6662, 0.6668, 0.5648], ["Si", 0.8327, 0.0, 0.5641], ["Si", 0.6648, 0.1668, 0.5647], ["Si", 0.8334, 0.5011, 0.5646], ["Si", 0.9996, 0.8335, 0.5646], ["Si", 0.9996, 0.333, 0.5642], ["C", 0.1667, 0.5, 0.5504], ["C", 0.3333, 0.8333, 0.5504], ["C", 0.1667, 1.0, 0.5504], ["C", 0.3333, 0.3333, 0.5504], ["C", 0.5, 0.6667, 0.5504], ["C", 0.5, 0.1667, 0.5504], ["C", 0.6667, 0.5, 0.5504], ["C", 0.8333, 0.8333, 0.5504], ["C", 0.6667, 1.0, 0.5504], ["C", 0.8333, 0.3333, 0.5504], ["C", 0.0, 0.6667, 0.5504], ["C", 0.0, 0.1667, 0.5504], ["Si", 0.1667, 0.5, 0.5074], ["Si", 0.3333, 0.8333, 0.5074], ["Si", 0.1667, 1.0, 0.5074], ["Si", 0.3333, 0.3333, 0.5074], ["Si", 0.5, 0.6667, 0.5074], ["Si", 0.5, 0.1667, 0.5074], ["Si", 0.6667, 0.5, 0.5074], ["Si", 0.8333, 0.8333, 0.5074], ["Si", 0.6667, 1.0, 0.5074], ["Si", 0.8333, 0.3333, 0.5074], ["Si", 0.0, 0.6667, 0.5074], ["Si", 0.0, 0.1667, 0.5074], ["C", 0.1667, 0.6667, 0.4931], ["C", 0.3333, 0.0, 0.4931], ["C", 0.1667, 0.1667, 0.4931], ["C", 0.3333, 0.5, 0.4931], ["C", 0.5, 0.8333, 0.4931], ["C", 0.5, 0.3333, 0.4931], ["C", 0.6667, 0.6667, 0.4931], ["C", 0.8333, 0.0, 0.4931], ["C", 0.6667, 0.1667, 0.4931], ["C", 0.8333, 0.5, 0.4931], ["C", 0.0, 0.8333, 0.4931], ["C", 0.0, 0.3333, 0.4931], ["Si", 0.1667, 0.6667, 0.4503], ["Si", 0.3333, 0.0, 0.4503], ["Si", 0.1667, 0.1667, 0.4503], ["Si", 0.3333, 0.5, 0.4503], ["Si", 0.5, 0.8333, 0.4503], ["Si", 0.5, 0.3333, 0.4503], ["Si", 0.6667, 0.6667, 0.4503], ["Si", 0.8333, 0.0, 0.4503], ["Si", 0.6667, 0.1667, 0.4503], ["Si", 0.8333, 0.5, 0.4503], ["Si", 0.0, 0.8333, 0.4503], ["Si", 0.0, 0.3333, 0.4503], ["C", 1.0, 0.5, 0.4361], ["C", 0.1667, 0.8333, 0.4361], ["C", 0.0, 0.0, 0.4361], ["C", 0.1667, 0.3333, 0.4361], ["C", 0.3333, 0.6667, 0.4361], ["C", 0.3333, 0.1667, 0.4361], ["C", 0.5, 0.5, 0.4361], ["C", 0.6667, 0.8333, 0.4361], ["C", 0.5, 1.0, 0.4361], ["C", 0.6667, 0.3333, 0.4361], ["C", 0.8333, 0.6667, 0.4361], ["C", 0.8333, 0.1667, 0.4361], ["Si", 1.0, 0.5, 0.3932], ["Si", 0.1667, 0.8333, 0.3932], ["Si", 0.0, 0.0, 0.3932], ["Si", 0.1667, 0.3333, 0.3932], ["Si", 0.3333, 0.6667, 0.3932], ["Si", 0.3333, 0.1667, 0.3932], ["Si", 0.5, 0.5, 0.3932], ["Si", 0.6667, 0.8333, 0.3932], ["Si", 0.5, 1.0, 0.3932], ["Si", 0.6667, 0.3333, 0.3932], ["Si", 0.8333, 0.6667, 0.3932], ["Si", 0.8333, 0.1667, 0.3932], ["C", 0.1667, 0.6667, 0.3789], ["C", 0.3333, 0.0, 0.3789], ["C", 0.1667, 0.1667, 0.3789], ["C", 0.3333, 0.5, 0.3789], ["C", 0.5, 0.8333, 0.3789], ["C", 0.5, 0.3333, 0.3789], ["C", 0.6667, 0.6667, 0.3789], ["C", 0.8333, 0.0, 0.3789], ["C", 0.6667, 0.1667, 0.3789], ["C", 0.8333, 0.5, 0.3789], ["C", 0.0, 0.8333, 0.3789], ["C", 0.0, 0.3333, 0.3789], ["H", 0.1667, 0.6667, 0.3546], ["H", 0.3333, 0.0, 0.3546], ["H", 0.1667, 0.1667, 0.3546], ["H", 0.3333, 0.5, 0.3546], ["H", 0.5, 0.8333, 0.3546], ["H", 0.5, 0.3333, 0.3546], ["H", 0.6667, 0.6667, 0.3546], ["H", 0.8333, 0.0, 0.3546], ["H", 0.6667, 0.1667, 0.3546], ["H", 0.8333, 0.5, 0.3546], ["H", 0.0, 0.8333, 0.3546], ["H", 0.0, 0.3333, 0.3546], ["Si", 0.0059, 0.507, 0.9973], ["Si", 0.1748, 0.8363, 0.9993], ["Si", 0.0088, 0.0036, 0.0001], ["Si", 0.177, 0.3391, 0.9993], ["Si", 0.3401, 0.6684, 0.9999], ["Si", 0.341, 0.1686, 0.9993], ["Si", 0.507, 0.5012, 0.0001], ["Si", 0.6747, 0.8341, 0.0013], ["Si", 0.5092, 0.9997, 0.9999], ["Si", 0.6739, 0.3356, 0.0008], ["Si", 0.8379, 0.6657, 0.002], ["Si", 0.838, 0.166, 0.9989], ["C", 0.1726, 0.6684, 0.0136], ["C", 0.3409, 0.0011, 0.0137], ["C", 0.1734, 0.1703, 0.0134], ["C", 0.3405, 0.5032, 0.0143], ["C", 0.5066, 0.8333, 0.0141], ["C", 0.5063, 0.3351, 0.0144], ["C", 0.6722, 0.6676, 0.0149], ["C", 0.84, 0.0015, 0.0143], ["C", 0.6724, 0.1677, 0.0141], ["C", 0.84, 0.5013, 0.0145], ["C", 0.0063, 0.835, 0.0139], ["C", 0.0057, 0.3372, 0.0121], ["Si", 0.1673, 0.6665, 0.0567], ["Si", 0.3347, 0.0002, 0.0568], ["Si", 0.1677, 0.1675, 0.0567], ["Si", 0.3342, 0.5004, 0.0571], ["Si", 0.5007, 0.8332, 0.0572], ["Si", 0.5008, 0.3335, 0.0571], ["Si", 0.6673, 0.6666, 0.0576], ["Si", 0.8346, 0.0006, 0.0572], ["Si", 0.6674, 0.1668, 0.057], ["Si", 0.8348, 0.5, 0.0573], ["Si", 0.0013, 0.8338, 0.0571], ["Si", 0.001, 0.3344, 0.0561], ["C", 0.1667, 0.5, 0.0713], ["C", 0.3333, 0.8333, 0.0713], ["C", 0.1667, 1.0, 0.0713], ["C", 0.3333, 0.3333, 0.0713], ["C", 0.5, 0.6667, 0.0713], ["C", 0.5, 0.1667, 0.0713], ["C", 0.6667, 0.5, 0.0713], ["C", 0.8333, 0.8333, 0.0713], ["C", 0.6667, 1.0, 0.0713], ["C", 0.8333, 0.3333, 0.0713], ["C", 0.0, 0.6667, 0.0713], ["C", 0.0, 0.1667, 0.0713], ["Si", 0.1667, 0.5, 0.1142], ["Si", 0.3333, 0.8333, 0.1142], ["Si", 0.1667, 1.0, 0.1142], ["Si", 0.3333, 0.3333, 0.1142], ["Si", 0.5, 0.6667, 0.1142], ["Si", 0.5, 0.1667, 0.1142], ["Si", 0.6667, 0.5, 0.1142], ["Si", 0.8333, 0.8333, 0.1142], ["Si", 0.6667, 1.0, 0.1142], ["Si", 0.8333, 0.3333, 0.1142], ["Si", 0.0, 0.6667, 0.1142], ["Si", 0.0, 0.1667, 0.1142], ["C", 0.1667, 0.6667, 0.1285], ["C", 0.3333, 0.0, 0.1285], ["C", 0.1667, 0.1667, 0.1285], ["C", 0.3333, 0.5, 0.1285], ["C", 0.5, 0.8333, 0.1285], ["C", 0.5, 0.3333, 0.1285], ["C", 0.6667, 0.6667, 0.1285], ["C", 0.8333, 0.0, 0.1285], ["C", 0.6667, 0.1667, 0.1285], ["C", 0.8333, 0.5, 0.1285], ["C", 0.0, 0.8333, 0.1285], ["C", 0.0, 0.3333, 0.1285], ["Si", 0.1667, 0.6667, 0.1714], ["Si", 0.3333, 0.0, 0.1714], ["Si", 0.1667, 0.1667, 0.1714], ["Si", 0.3333, 0.5, 0.1714], ["Si", 0.5, 0.8333, 0.1714], ["Si", 0.5, 0.3333, 0.1714], ["Si", 0.6667, 0.6667, 0.1714], ["Si", 0.8333, 0.0, 0.1714], ["Si", 0.6667, 0.1667, 0.1714], ["Si", 0.8333, 0.5, 0.1714], ["Si", 0.0, 0.8333, 0.1714], ["Si", 0.0, 0.3333, 0.1714], ["C", 1.0, 0.5, 0.1855], ["C", 0.1667, 0.8333, 0.1855], ["C", 0.0, 0.0, 0.1855], ["C", 0.1667, 0.3333, 0.1855], ["C", 0.3333, 0.6667, 0.1855], ["C", 0.3333, 0.1667, 0.1855], ["C", 0.5, 0.5, 0.1855], ["C", 0.6667, 0.8333, 0.1855], ["C", 0.5, 1.0, 0.1855], ["C", 0.6667, 0.3333, 0.1855], ["C", 0.8333, 0.6667, 0.1855], ["C", 0.8333, 0.1667, 0.1855], ["Si", 1.0, 0.5, 0.2285], ["Si", 0.1667, 0.8333, 0.2285], ["Si", 0.0, 0.0, 0.2285], ["Si", 0.1667, 0.3333, 0.2285], ["Si", 0.3333, 0.6667, 0.2285], ["Si", 0.3333, 0.1667, 0.2285], ["Si", 0.5, 0.5, 0.2285], ["Si", 0.6667, 0.8333, 0.2285], ["Si", 0.5, 1.0, 0.2285], ["Si", 0.6667, 0.3333, 0.2285], ["Si", 0.8333, 0.6667, 0.2285], ["Si", 0.8333, 0.1667, 0.2285], ["C", 0.1667, 0.6667, 0.2428], ["C", 0.3333, 0.0, 0.2428], ["C", 0.1667, 0.1667, 0.2428], ["C", 0.3333, 0.5, 0.2428], ["C", 0.5, 0.8333, 0.2428], ["C", 0.5, 0.3333, 0.2428], ["C", 0.6667, 0.6667, 0.2428], ["C", 0.8333, 0.0, 0.2428], ["C", 0.6667, 0.1667, 0.2428], ["C", 0.8333, 0.5, 0.2428], ["C", 0.0, 0.8333, 0.2428], ["C", 0.0, 0.3333, 0.2428], ["H", 0.1667, 0.6667, 0.267], ["H", 0.3333, 0.0, 0.267], ["H", 0.1667, 0.1667, 0.267], ["H", 0.3333, 0.5, 0.267], ["H", 0.5, 0.8333, 0.267], ["H", 0.5, 0.3333, 0.267], ["H", 0.6667, 0.6667, 0.267], ["H", 0.8333, 0.0, 0.267], ["H", 0.6667, 0.1667, 0.267], ["H", 0.8333, 0.5, 0.267], ["H", 0.0, 0.8333, 0.267], ["H", 0.0, 0.3333, 0.267], ["O", 0.809, 0.1612, 0.6574], ["O", 0.3459, 0.6725, 0.9618], ["O", 0.6834, 0.698, 0.7085], ["Hf", 0.5092, 0.7056, 0.6902], ["O", 0.8546, 0.5504, 0.721], ["O", 0.6739, 0.8417, 0.6593], ["O", 0.6055, 0.3811, 0.7828], ["O", 0.1807, 0.8322, 0.9622], ["N", 0.6689, 0.357, 0.6604], ["O", 0.6326, 0.2591, 0.848], ["Y", 0.5032, 0.1608, 0.9346], ["Hf", 0.6875, 0.5152, 0.6903], ["O", 0.7668, 0.2377, 0.7175], ["N", 0.1881, 0.7801, 0.7208], ["Hf", 0.6981, 0.7121, 0.878], ["O", 0.7474, 0.0939, 0.8343], ["Hf", 0.4327, 0.2482, 0.7561], ["Hf", 0.861, 0.8797, 0.689], ["O", 0.3176, 0.1801, 0.6607], ["N", 0.8599, 0.8192, 0.8475], ["O", 0.756, 0.2248, 0.7802], ["O", 0.599, 0.5246, 0.8551], ["Hf", 0.3369, 0.9217, 0.8735], ["O", 0.916, 0.8344, 0.77], ["Y", 0.9825, 0.2465, 0.6924], ["Hf", 0.2378, 0.4605, 0.7537], ["N", 0.0341, 0.089, 0.8066], ["O", 0.3927, 0.1112, 0.8892], ["N", 0.3437, 0.2993, 0.8345], ["Hf", 0.5981, 0.9025, 0.9272], ["N", 0.0055, 0.5221, 0.9573], ["O", 0.9884, 0.2969, 0.8533], ["Hf", 0.8207, 0.8651, 0.8057], ["O", 0.8377, 0.1575, 0.9621], ["O", 0.5289, 0.6919, 0.9082], ["Hf", 0.3427, 0.8581, 0.7525], ["O", 0.5294, 0.9429, 0.7823], ["N", 0.3397, 0.371, 0.8981], ["Hf", 0.8826, 0.3952, 0.7514], ["O", 0.6216, 0.3682, 0.9081], ["Hf", 0.3738, 0.5061, 0.9319], ["O", 0.0283, 0.9069, 0.7165], ["Y", 0.1544, 0.6176, 0.687], ["O", 0.2001, 0.5227, 0.9103], ["Y", 0.2203, 0.4271, 0.8635], ["O", 0.3988, 0.8552, 0.9113], ["Hf", 0.5128, 0.469, 0.8074], ["O", 0.6645, 0.0908, 0.9033], ["O", 0.8292, 0.6791, 0.6602], ["Y", 0.2753, 0.9825, 0.6904], ["O", 0.1815, 0.9352, 0.8457], ["O", 0.8848, 0.3942, 0.9027], ["Hf", 0.8576, 0.835, 0.9393], ["O", 0.5093, 0.5063, 0.9633], ["O", 0.2166, 0.0914, 0.7634], ["Hf", 0.9968, 0.7525, 0.8628], ["O", 0.9341, 0.5681, 0.7763], ["O", 0.1533, 0.8079, 0.6585], ["N", 0.4728, 0.0071, 0.6622], ["O", 0.334, 0.5309, 0.71], ["Hf", 0.0155, 0.0483, 0.7509], ["Hf", 0.8056, 0.4965, 0.9301], ["Hf", 0.0078, 0.7374, 0.7457], ["O", 0.4118, 0.1129, 0.7951], ["O", 0.3506, 0.1681, 0.963], ["O", 0.1617, 0.2438, 0.7213], ["O", 0.9879, 0.4712, 0.6582], ["O", 0.997, 0.6043, 0.8381], ["O", 0.194, 0.3587, 0.9619], ["Hf", 0.2265, 0.1004, 0.8139], ["O", 0.0533, 0.4381, 0.7234], ["Hf", 0.1122, 0.6038, 0.8023], ["O", 0.1696, 0.3381, 0.6589], ["Hf", 0.4497, 0.7608, 0.8098], ["N", 0.8656, 0.0325, 0.7161], ["O", 0.8282, 0.6586, 0.964], ["Hf", 0.333, 0.3511, 0.6878], ["N", 0.5027, 0.5141, 0.6631], ["O", 0.5285, 0.9954, 0.9626], ["O", 0.0079, 0.9946, 0.9626], ["O", 0.996, 0.0151, 0.6576], ["Hf", 0.7781, 0.2348, 0.8714], ["Hf", 0.6484, 0.1785, 0.6785], ["O", 0.6835, 0.3418, 0.9634], ["O", 0.824, 0.0232, 0.7764], ["Hf", 0.9341, 0.2061, 0.8088], ["Y", 0.6824, 0.0285, 0.7426], ["O", 0.1449, 0.7693, 0.8948], ["O", 0.349, 0.6795, 0.6586], ["N", 0.3115, 0.6612, 0.7736], ["O", 0.4422, 0.0698, 0.7308], ["O", 0.2745, 0.6195, 0.8351], ["N", 0.0503, 0.3948, 0.7831], ["O", 0.4595, 0.9283, 0.8387], ["N", 0.3654, 0.3939, 0.7724], ["Hf", 0.5906, 0.125, 0.8113], ["Hf", 0.4677, 0.3236, 0.874], ["O", 0.7805, 0.9107, 0.9071], ["O", 0.6867, 0.834, 0.9631], ["O", 0.4981, 0.3536, 0.714], ["O", 0.4971, 0.837, 0.7213], ["Y", 0.0032, 0.3301, 0.9359], ["Hf", 0.1984, 0.6967, 0.9335], ["N", 0.8447, 0.6851, 0.9036], ["O", 0.17, 0.8049, 0.7816], ["N", 0.6013, 0.7033, 0.808]]}, "structure_after_r2scan": {"lattice_angstrom": [[9.228, 5.328, 0.0], [-9.228, 5.328, 0.0], [0.0, 0.0, 44.084]], "sites_fractional": [["Si", 0.9952, 0.4938, 0.622], ["Si", 0.1601, 0.8265, 0.622], ["Si", 0.9988, 0.0032, 0.6203], ["Si", 0.1653, 0.3346, 0.6206], ["Si", 0.3331, 0.6682, 0.6213], ["Si", 0.3287, 0.1681, 0.6223], ["Si", 0.4986, 0.5026, 0.6235], ["Si", 0.6641, 0.8347, 0.621], ["Si", 0.4888, 0.9984, 0.6237], ["Si", 0.6641, 0.3397, 0.6217], ["Si", 0.8311, 0.6685, 0.6222], ["Si", 0.8276, 0.1647, 0.6189], ["C", 0.1635, 0.6627, 0.6076], ["C", 0.3253, 0.9986, 0.6082], ["C", 0.1652, 0.1685, 0.6069], ["C", 0.3325, 0.5015, 0.6077], ["C", 0.498, 0.836, 0.6078], ["C", 0.4958, 0.3346, 0.608], ["C", 0.6645, 0.6674, 0.6078], ["C", 0.8302, 0.9994, 0.6066], ["C", 0.6604, 0.1674, 0.6079], ["C", 0.8331, 0.503, 0.6078], ["C", 0.9974, 0.8337, 0.6079], ["C", 0.997, 0.3304, 0.6067], ["Si", 0.166, 0.6657, 0.5647], ["Si", 0.3319, 0.9998, 0.565], ["Si", 0.1668, 0.167, 0.5643], ["Si", 0.3336, 0.5003, 0.5647], ["Si", 0.4997, 0.8341, 0.5648], ["Si", 0.499, 0.3336, 0.565], ["Si", 0.666, 0.6663, 0.5648], ["Si", 0.8326, 0.9995, 0.564], ["Si", 0.6646, 0.1665, 0.5648], ["Si", 0.8335, 0.5008, 0.5648], ["Si", 0.9995, 0.8331, 0.5648], ["Si", 0.9998, 0.333, 0.5642], ["C", 0.1667, 0.5, 0.5504], ["C", 0.3333, 0.8333, 0.5504], ["C", 0.1667, 1.0, 0.5504], ["C", 0.3333, 0.3333, 0.5504], ["C", 0.5, 0.6667, 0.5504], ["C", 0.5, 0.1667, 0.5504], ["C", 0.6667, 0.5, 0.5504], ["C", 0.8333, 0.8333, 0.5504], ["C", 0.6667, 1.0, 0.5504], ["C", 0.8333, 0.3333, 0.5504], ["C", 0.0, 0.6667, 0.5504], ["C", 0.0, 0.1667, 0.5504], ["Si", 0.1667, 0.5, 0.5074], ["Si", 0.3333, 0.8333, 0.5074], ["Si", 0.1667, 1.0, 0.5074], ["Si", 0.3333, 0.3333, 0.5074], ["Si", 0.5, 0.6667, 0.5074], ["Si", 0.5, 0.1667, 0.5074], ["Si", 0.6667, 0.5, 0.5074], ["Si", 0.8333, 0.8333, 0.5074], ["Si", 0.6667, 1.0, 0.5074], ["Si", 0.8333, 0.3333, 0.5074], ["Si", 0.0, 0.6667, 0.5074], ["Si", 0.0, 0.1667, 0.5074], ["C", 0.1667, 0.6667, 0.4931], ["C", 0.3333, 0.0, 0.4931], ["C", 0.1667, 0.1667, 0.4931], ["C", 0.3333, 0.5, 0.4931], ["C", 0.5, 0.8333, 0.4931], ["C", 0.5, 0.3333, 0.4931], ["C", 0.6667, 0.6667, 0.4931], ["C", 0.8333, 0.0, 0.4931], ["C", 0.6667, 0.1667, 0.4931], ["C", 0.8333, 0.5, 0.4931], ["C", 0.0, 0.8333, 0.4931], ["C", 0.0, 0.3333, 0.4931], ["Si", 0.1667, 0.6667, 0.4503], ["Si", 0.3333, 0.0, 0.4503], ["Si", 0.1667, 0.1667, 0.4503], ["Si", 0.3333, 0.5, 0.4503], ["Si", 0.5, 0.8333, 0.4503], ["Si", 0.5, 0.3333, 0.4503], ["Si", 0.6667, 0.6667, 0.4503], ["Si", 0.8333, 0.0, 0.4503], ["Si", 0.6667, 0.1667, 0.4503], ["Si", 0.8333, 0.5, 0.4503], ["Si", 0.0, 0.8333, 0.4503], ["Si", 0.0, 0.3333, 0.4503], ["C", 1.0, 0.5, 0.4361], ["C", 0.1667, 0.8333, 0.4361], ["C", 0.0, 0.0, 0.4361], ["C", 0.1667, 0.3333, 0.4361], ["C", 0.3333, 0.6667, 0.4361], ["C", 0.3333, 0.1667, 0.4361], ["C", 0.5, 0.5, 0.4361], ["C", 0.6667, 0.8333, 0.4361], ["C", 0.5, 1.0, 0.4361], ["C", 0.6667, 0.3333, 0.4361], ["C", 0.8333, 0.6667, 0.4361], ["C", 0.8333, 0.1667, 0.4361], ["Si", 1.0, 0.5, 0.3932], ["Si", 0.1667, 0.8333, 0.3932], ["Si", 0.0, 0.0, 0.3932], ["Si", 0.1667, 0.3333, 0.3932], ["Si", 0.3333, 0.6667, 0.3932], ["Si", 0.3333, 0.1667, 0.3932], ["Si", 0.5, 0.5, 0.3932], ["Si", 0.6667, 0.8333, 0.3932], ["Si", 0.5, 1.0, 0.3932], ["Si", 0.6667, 0.3333, 0.3932], ["Si", 0.8333, 0.6667, 0.3932], ["Si", 0.8333, 0.1667, 0.3932], ["C", 0.1667, 0.6667, 0.3789], ["C", 0.3333, 0.0, 0.3789], ["C", 0.1667, 0.1667, 0.3789], ["C", 0.3333, 0.5, 0.3789], ["C", 0.5, 0.8333, 0.3789], ["C", 0.5, 0.3333, 0.3789], ["C", 0.6667, 0.6667, 0.3789], ["C", 0.8333, 0.0, 0.3789], ["C", 0.6667, 0.1667, 0.3789], ["C", 0.8333, 0.5, 0.3789], ["C", 0.0, 0.8333, 0.3789], ["C", 0.0, 0.3333, 0.3789], ["H", 0.1667, 0.6667, 0.3546], ["H", 0.3333, 0.0, 0.3546], ["H", 0.1667, 0.1667, 0.3546], ["H", 0.3333, 0.5, 0.3546], ["H", 0.5, 0.8333, 0.3546], ["H", 0.5, 0.3333, 0.3546], ["H", 0.6667, 0.6667, 0.3546], ["H", 0.8333, 0.0, 0.3546], ["H", 0.6667, 0.1667, 0.3546], ["H", 0.8333, 0.5, 0.3546], ["H", 0.0, 0.8333, 0.3546], ["H", 0.0, 0.3333, 0.3546], ["Si", 0.0009, 0.5033, 0.9975], ["Si", 0.1715, 0.8342, 0.9997], ["Si", 0.004, 1.0, 0.9998], ["Si", 0.1717, 0.336, 0.9995], ["Si", 0.3367, 0.666, 0.0001], ["Si", 0.3368, 0.1664, 0.9995], ["Si", 0.5029, 0.4986, 0.0001], ["Si", 0.6707, 0.8319, 0.0014], ["Si", 0.5058, 0.9974, 0.0003], ["Si", 0.6688, 0.3323, 0.0011], ["Si", 0.8342, 0.6636, 0.0019], ["Si", 0.8344, 0.1637, 0.9993], ["C", 0.1693, 0.6661, 0.0136], ["C", 0.3379, 0.9995, 0.0139], ["C", 0.1692, 0.1674, 0.0133], ["C", 0.3367, 0.5005, 0.0143], ["C", 0.5033, 0.8311, 0.0143], ["C", 0.5025, 0.333, 0.0145], ["C", 0.6687, 0.6656, 0.0149], ["C", 0.8366, 0.9992, 0.0143], ["C", 0.6692, 0.1656, 0.0144], ["C", 0.8356, 0.4989, 0.0145], ["C", 0.0031, 0.8327, 0.0139], ["C", 0.0021, 0.3347, 0.0126], ["Si", 0.1667, 0.666, 0.0566], ["Si", 0.3343, 0.9999, 0.0568], ["Si", 0.1669, 0.1668, 0.0566], ["Si", 0.3336, 0.5, 0.057], ["Si", 0.5003, 0.8327, 0.0573], ["Si", 0.5002, 0.3332, 0.0571], ["Si", 0.6667, 0.6663, 0.0575], ["Si", 0.8341, 0.0001, 0.0571], ["Si", 0.6669, 0.1664, 0.0571], ["Si", 0.834, 0.4996, 0.0572], ["Si", 0.0007, 0.8333, 0.057], ["Si", 0.0003, 0.334, 0.0562], ["C", 0.1667, 0.5, 0.0713], ["C", 0.3333, 0.8333, 0.0713], ["C", 0.1667, 1.0, 0.0713], ["C", 0.3333, 0.3333, 0.0713], ["C", 0.5, 0.6667, 0.0713], ["C", 0.5, 0.1667, 0.0713], ["C", 0.6667, 0.5, 0.0713], ["C", 0.8333, 0.8333, 0.0713], ["C", 0.6667, 1.0, 0.0713], ["C", 0.8333, 0.3333, 0.0713], ["C", 0.0, 0.6667, 0.0713], ["C", 0.0, 0.1667, 0.0713], ["Si", 0.1667, 0.5, 0.1142], ["Si", 0.3333, 0.8333, 0.1142], ["Si", 0.1667, 1.0, 0.1142], ["Si", 0.3333, 0.3333, 0.1142], ["Si", 0.5, 0.6667, 0.1142], ["Si", 0.5, 0.1667, 0.1142], ["Si", 0.6667, 0.5, 0.1142], ["Si", 0.8333, 0.8333, 0.1142], ["Si", 0.6667, 1.0, 0.1142], ["Si", 0.8333, 0.3333, 0.1142], ["Si", 0.0, 0.6667, 0.1142], ["Si", 0.0, 0.1667, 0.1142], ["C", 0.1667, 0.6667, 0.1285], ["C", 0.3333, 0.0, 0.1285], ["C", 0.1667, 0.1667, 0.1285], ["C", 0.3333, 0.5, 0.1285], ["C", 0.5, 0.8333, 0.1285], ["C", 0.5, 0.3333, 0.1285], ["C", 0.6667, 0.6667, 0.1285], ["C", 0.8333, 0.0, 0.1285], ["C", 0.6667, 0.1667, 0.1285], ["C", 0.8333, 0.5, 0.1285], ["C", 0.0, 0.8333, 0.1285], ["C", 0.0, 0.3333, 0.1285], ["Si", 0.1667, 0.6667, 0.1714], ["Si", 0.3333, 0.0, 0.1714], ["Si", 0.1667, 0.1667, 0.1714], ["Si", 0.3333, 0.5, 0.1714], ["Si", 0.5, 0.8333, 0.1714], ["Si", 0.5, 0.3333, 0.1714], ["Si", 0.6667, 0.6667, 0.1714], ["Si", 0.8333, 0.0, 0.1714], ["Si", 0.6667, 0.1667, 0.1714], ["Si", 0.8333, 0.5, 0.1714], ["Si", 0.0, 0.8333, 0.1714], ["Si", 0.0, 0.3333, 0.1714], ["C", 1.0, 0.5, 0.1855], ["C", 0.1667, 0.8333, 0.1855], ["C", 0.0, 0.0, 0.1855], ["C", 0.1667, 0.3333, 0.1855], ["C", 0.3333, 0.6667, 0.1855], ["C", 0.3333, 0.1667, 0.1855], ["C", 0.5, 0.5, 0.1855], ["C", 0.6667, 0.8333, 0.1855], ["C", 0.5, 1.0, 0.1855], ["C", 0.6667, 0.3333, 0.1855], ["C", 0.8333, 0.6667, 0.1855], ["C", 0.8333, 0.1667, 0.1855], ["Si", 1.0, 0.5, 0.2285], ["Si", 0.1667, 0.8333, 0.2285], ["Si", 0.0, 0.0, 0.2285], ["Si", 0.1667, 0.3333, 0.2285], ["Si", 0.3333, 0.6667, 0.2285], ["Si", 0.3333, 0.1667, 0.2285], ["Si", 0.5, 0.5, 0.2285], ["Si", 0.6667, 0.8333, 0.2285], ["Si", 0.5, 1.0, 0.2285], ["Si", 0.6667, 0.3333, 0.2285], ["Si", 0.8333, 0.6667, 0.2285], ["Si", 0.8333, 0.1667, 0.2285], ["C", 0.1667, 0.6667, 0.2428], ["C", 0.3333, 0.0, 0.2428], ["C", 0.1667, 0.1667, 0.2428], ["C", 0.3333, 0.5, 0.2428], ["C", 0.5, 0.8333, 0.2428], ["C", 0.5, 0.3333, 0.2428], ["C", 0.6667, 0.6667, 0.2428], ["C", 0.8333, 0.0, 0.2428], ["C", 0.6667, 0.1667, 0.2428], ["C", 0.8333, 0.5, 0.2428], ["C", 0.0, 0.8333, 0.2428], ["C", 0.0, 0.3333, 0.2428], ["H", 0.1667, 0.6667, 0.267], ["H", 0.3333, 0.0, 0.267], ["H", 0.1667, 0.1667, 0.267], ["H", 0.3333, 0.5, 0.267], ["H", 0.5, 0.8333, 0.267], ["H", 0.5, 0.3333, 0.267], ["H", 0.6667, 0.6667, 0.267], ["H", 0.8333, 0.0, 0.267], ["H", 0.6667, 0.1667, 0.267], ["H", 0.8333, 0.5, 0.267], ["H", 0.0, 0.8333, 0.267], ["H", 0.0, 0.3333, 0.267], ["O", 0.8149, 0.1602, 0.6565], ["O", 0.3414, 0.6689, 0.9619], ["O", 0.6774, 0.6916, 0.7082], ["Hf", 0.5034, 0.7024, 0.6906], ["O", 0.8464, 0.539, 0.7212], ["O", 0.6681, 0.8365, 0.6589], ["O", 0.5693, 0.3359, 0.789], ["O", 0.1767, 0.8297, 0.9626], ["N", 0.6688, 0.3532, 0.6606], ["O", 0.6112, 0.2539, 0.8486], ["Y", 0.4911, 0.15, 0.9351], ["Hf", 0.6795, 0.5072, 0.6905], ["O", 0.7584, 0.2274, 0.7174], ["N", 0.18, 0.7787, 0.7243], ["Hf", 0.684, 0.7061, 0.8772], ["O", 0.7276, 0.0977, 0.8328], ["Hf", 0.4061, 0.24, 0.7578], ["Hf", 0.8508, 0.8691, 0.6868], ["O", 0.3167, 0.175, 0.6604], ["N", 0.8475, 0.7934, 0.8469], ["O", 0.7458, 0.2203, 0.7792], ["O", 0.576, 0.5116, 0.8566], ["Hf", 0.3199, 0.9116, 0.8744], ["O", 0.9058, 0.8302, 0.7711], ["Y", 0.9861, 0.2417, 0.6912], ["Hf", 0.241, 0.4773, 0.7553], ["N", 0.0025, 0.0699, 0.8206], ["O", 0.374, 0.1, 0.8903], ["N", 0.3304, 0.2872, 0.8341], ["Hf", 0.5855, 0.8939, 0.9275], ["N", 0.9969, 0.5148, 0.9577], ["O", 0.9699, 0.2946, 0.8549], ["Hf", 0.8144, 0.8632, 0.8076], ["O", 0.833, 0.1556, 0.9626], ["O", 0.514, 0.6832, 0.9087], ["Hf", 0.3238, 0.8739, 0.7591], ["O", 0.526, 0.9426, 0.7832], ["N", 0.3177, 0.3582, 0.8987], ["Hf", 0.8801, 0.3844, 0.7512], ["O", 0.6055, 0.358, 0.9086], ["Hf", 0.3616, 0.497, 0.9326], ["O", 0.0096, 0.8898, 0.7164], ["Y", 0.1531, 0.6186, 0.6889], ["O", 0.1891, 0.516, 0.9108], ["Y", 0.2035, 0.4228, 0.8649], ["O", 0.3878, 0.851, 0.9121], ["Hf", 0.5006, 0.4622, 0.8099], ["O", 0.6537, 0.0837, 0.9035], ["O", 0.8253, 0.6741, 0.6601], ["Y", 0.2788, 0.9795, 0.6904], ["O", 0.1615, 0.9147, 0.8473], ["O", 0.8686, 0.3876, 0.9034], ["Hf", 0.8468, 0.8291, 0.9389], ["O", 0.5022, 0.5015, 0.9633], ["O", 0.1898, 0.1089, 0.7695], ["Hf", 0.9788, 0.7286, 0.8646], ["O", 0.9185, 0.5514, 0.7767], ["O", 0.1522, 0.8052, 0.6589], ["N", 0.4753, 0.0061, 0.6624], ["O", 0.329, 0.5248, 0.7104], ["Hf", 0.0003, 0.0347, 0.7464], ["Hf", 0.7912, 0.4876, 0.9309], ["Hf", 0.989, 0.7236, 0.7467], ["O", 0.3728, 0.0672, 0.7924], ["O", 0.3437, 0.1655, 0.9632], ["O", 0.1591, 0.2184, 0.7181], ["O", 0.9935, 0.4719, 0.6586], ["O", 0.9758, 0.5786, 0.8395], ["O", 0.183, 0.3542, 0.9621], ["Hf", 0.1952, 0.0834, 0.8172], ["O", 0.053, 0.4282, 0.7235], ["Hf", 0.097, 0.5948, 0.8038], ["O", 0.1707, 0.335, 0.6583], ["Hf", 0.4427, 0.7651, 0.8125], ["N", 0.8537, 0.0241, 0.7138], ["O", 0.823, 0.6564, 0.9641], ["Hf", 0.331, 0.3442, 0.6876], ["N", 0.5001, 0.5076, 0.663], ["O", 0.5225, 0.9906, 0.963], ["O", 0.9971, 0.9869, 0.9623], ["O", 0.9939, 0.0104, 0.6574], ["Hf", 0.7588, 0.23, 0.8716], ["Hf", 0.6555, 0.1755, 0.6773], ["O", 0.6729, 0.3334, 0.9637], ["O", 0.8422, 0.0354, 0.7753], ["Hf", 0.9221, 0.2007, 0.8112], ["Y", 0.6746, 0.0183, 0.7434], ["O", 0.13, 0.7559, 0.8964], ["O", 0.3438, 0.6754, 0.6588], ["N", 0.3008, 0.6696, 0.776], ["O", 0.4173, 0.0693, 0.7325], ["O", 0.2635, 0.6175, 0.8366], ["N", 0.0478, 0.3898, 0.784], ["O", 0.4456, 0.9296, 0.8396], ["N", 0.3742, 0.4125, 0.7721], ["Hf", 0.574, 0.1368, 0.8096], ["Hf", 0.4482, 0.3113, 0.8755], ["O", 0.7672, 0.9014, 0.9063], ["O", 0.6793, 0.8293, 0.9631], ["O", 0.4926, 0.351, 0.7154], ["O", 0.4936, 0.8355, 0.7204], ["Y", 0.9916, 0.3223, 0.9351], ["Hf", 0.1878, 0.6893, 0.9347], ["N", 0.8252, 0.6725, 0.9036], ["O", 0.1401, 0.7944, 0.7843], ["N", 0.5919, 0.7046, 0.8122]]}, "definitions": "The barrier for holes is the channel's valence edge less the insulator's, and that for electrons is the insulator's conduction edge less the channel's. By our own rule, the glass's valence edge passes over one filled level for every 20 anions, which in oxides usually puts it 0.2 to 0.7 eV under the highest, and with nitrogen can put it further. Its conduction edge passes over up to as many empty levels that are spread over fewer than ten atoms.", "run_times": ["r²SCAN and HSE06 on the channel's crystal (8 atoms): 8 s on 16 vCPUs (Intel Xeon).", "melt, quench and vibrations of the glass with PET-MAD, 6 runs (101 atoms): 1,137 to 1,659 s each on 4 vCPUs (AMD EPYC, Intel Xeon).", "r²SCAN relaxation of the glass in the DFT code, 6 runs (101 atoms): 248 to 1,466 s each on 16 vCPUs (Intel Xeon).", "levels of the glass in the DFT code, once with HSE06 and twice with dielectric-dependent PBE0, 6 runs (101 atoms): 626 to 1,851 s each on 16 vCPUs (Intel Xeon).", "melt and quench of the insulator on the channel with PET-MAD, 10 runs (274 atoms): 930 to 1,544 s each on 16 vCPUs (AMD EPYC, Intel Xeon).", "r²SCAN relaxation of the stack in the DFT code, 10 runs (370 atoms): 264 to 999 s each on 16 vCPUs (Intel Xeon)."]}